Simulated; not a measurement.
{"formula": "Y2Pt7Ga12", "space_group": "P-6", "property": "plasma frequency and Fermi velocity", "method": {"name": "r²SCAN", "program": "The DFT code and BoltzTraP2 26.3.1", "known_error": "In our tests on 28 metals, its plasma frequencies missed the measured ones by 13% in the median and were mostly too high, most of all in the magnets Fe and FeSn, at 1.7 and 2.6 times the measured."}, "notes": ["BoltzTraP2 interpolated the bands from 81 irreducible k-points. The sums over the Fermi surface are at 300 K, without spin–orbit coupling. The plasma frequency is Drude's, unscreened. All electrons are taken to have one mean free path λ, which isn't calculated. Correlations that make electrons heavier are left out."], "values": {"plasma_frequency_eV": 3.55, "rms_fermi_velocity_1e5_m_per_s": 6.4, "resistivity_times_mean_free_path_1e-16_ohm_m2": 27.0, "lowest_plasma_frequency_eV": 1.96, "highest_plasma_frequency_eV": 5.48, "resistivity_times_mean_free_path_along_best_axis_1e-16_ohm_m2": 12.0, "resistivity_times_mean_free_path_along_worst_axis_1e-16_ohm_m2": 72.7}, "structure": {"cell": {"a": 9.969, "c": 4.123}, "sites": [["Y", "1a", 0, 0, 0], ["Y", "1d", "1/3", "2/3", 0.5], ["Pt", "1e", "2/3", "1/3", 0], ["Pt", "3j", 0.0343, 0.4583, 0], ["Pt", "3k", 0.2399, 0.2298, 0.5], ["Ga", "3j", 0.1431, 0.7509, 0], ["Ga", "3j", 0.3694, 0.1914, 0], ["Ga", "3k", 0.0216, 0.2827, 0.5], ["Ga", "3k", 0.5335, 0.4126, 0.5]], "relaxed_in": "r²SCAN", "starting_structure": "a calculated one from the Alexandria database"}, "ground_state": {"method": "r²SCAN", "program": "dft", "energy_above_hull_meV_per_atom": 33, "magnetic_order": "none"}, "notes_on_the_results": {"notes": ["The plasma frequency is 1.96 eV in the ab plane and 5.48 along c, with a root mean square of 3.55. On their own k-mesh, these sums have 0.20 states per eV and atom at the Fermi level.", "The resistivity times λ is 72.7 × 10⁻¹⁶ Ω m² in the ab plane and 12.0 along c, with a harmonic mean of 27.0."]}, "run_times": {"this_property": ["r²SCAN single point with band energies, 3 runs (21 atoms, 160 k-points): from 22 s (bands at 30 k-points) to 3.3 min (bands at 320 k-points) on 16 vCPUs (Intel Xeon), summing to 4.4 min.", "BoltzTraP2, band interpolation and Boltzmann transport, 2 runs (21 atoms, 9 bands): 3 s (30 irreducible k-points) and 3 s (81 irreducible k-points) on 4 vCPUs (Intel Xeon).", "Together these used 71 vCPU-minutes."]}}